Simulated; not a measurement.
{"series": "Exchange of hydroxide, oxide or water for C₂H₅NO₂, to give Si(IV) with n × glycinate, at a net charge of −1", "what_changes": "the number of ligands, n", "about": "These values are gathered from the members' own records, and the series may have further members that aren't given here. A pair of members is compared in the methods that have both. The methods disagree on it if two put it in opposite orders, each by more than any stated margin, and it's otherwise too close to tell if one is within that margin. Signs are counted likewise. A percentage is null where the mean size is within the margin. Agreement between methods doesn't show that they're right.", "quantities": [{"quantity": "log₁₀ K of exchange, with 12 outer waters", "methods_and_checks": ["Single points in def2-TZVPD and SMD water, with any CCSD(T) in a local approximation (DLPNO) and near its basis limit, on B3LYP-D4's structures and vibrations of the lowest forms that a learned potential proposed, at 25 °C. Any CCSD(T) has ωB97M-V's outer waters. All methods share their arrangements, which scatter by about 6 kJ/mol a solute, so small differences between members may be chance. We found too few measured constants of this sort to check it. As a rough guide, this is the check of our binding constants. Against 553 binding constants that were measured, or follow from measured constants, ωB97M-V's values with 12 outer waters were 2.5 powers of ten off on average (50% of their mean size), with a mean error of +1.8."], "members": [{"member": "n = 1", "note": "[SiO(OH)₃]⁻ + C₂H₅NO₂ ⇌ [Si(C₂H₄NO₂)(OH)₄]⁻.", "ωB97M-V": -7.0, "PBE0-D3(BJ)": -8.3, "r²SCAN-D4": -9.3, "CCSD(T)": -7.4}, {"member": "n = 2", "note": "[Si(C₂H₄NO₂)(OH)₄]⁻ + C₂H₅NO₂ ⇌ [Si(C₂H₄NO₂)₂(OH)₃]⁻ + H₂O.", "ωB97M-V": -4.8, "PBE0-D3(BJ)": -5.2, "r²SCAN-D4": -6.1, "CCSD(T)": -4.7}], "agreement": {"margin": 0.5, "all methods": {"on_each_member's_sign": {"agree": 2, "disagree": 0}, "on_each_pair's_order": {"agree": 1, "disagree": 0}}, "PBE0-D3(BJ) against ωB97M-V": {"on_each_member's_sign": {"agree": 2, "disagree": 0}, "on_each_pair's_order": {"agree": 1, "disagree": 0}, "mean_difference": -0.85, "mean_absolute_difference_as_percent_of_the_mean_size": 14.4, "mean_absolute_difference_in_changes_between_members_as_percent_of_their_mean_size": 40.9}, "r²SCAN-D4 against ωB97M-V": {"on_each_member's_sign": {"agree": 2, "disagree": 0}, "on_each_pair's_order": {"agree": 1, "disagree": 0}, "mean_difference": -1.8, "mean_absolute_difference_as_percent_of_the_mean_size": 30.5, "mean_absolute_difference_in_changes_between_members_as_percent_of_their_mean_size": 45.5}, "CCSD(T) against ωB97M-V": {"on_each_member's_sign": {"agree": 2, "disagree": 0}, "on_each_pair's_order": {"agree": 1, "disagree": 0}, "mean_difference": -0.15, "mean_absolute_difference_as_percent_of_the_mean_size": 4.2, "mean_absolute_difference_in_changes_between_members_as_percent_of_their_mean_size": 22.7}}}, {"quantity": "log₁₀ K of exchange, with no outer waters", "methods_and_checks": ["Single points in def2-TZVPD and SMD water, with any CCSD(T) in a local approximation (DLPNO) and near its basis limit, on B3LYP-D4's structures and vibrations of the lowest forms that a learned potential proposed, at 25 °C. Each species' form was chosen by ωB97M-V, allowing for outer waters, and so needn't be its lowest without them, or in another method. We found too few measured constants of this sort to check it. As a rough guide, this is the check of our binding constants. Against 553 binding constants that were measured, or follow from measured constants, ωB97M-V's values with no outer waters were 9.3 powers of ten off on average (185% of their mean size), with a mean error of +9.3."], "members": [{"member": "n = 1", "note": "[SiO(OH)₃]⁻ + C₂H₅NO₂ ⇌ [Si(C₂H₄NO₂)(OH)₄]⁻.", "ωB97M-V": -1.0, "PBE0-D3(BJ)": -0.8, "r²SCAN-D4": -0.9, "LC-ωPBE-D3(BJ)": -1.0, "CCSD(T)": -1.3}, {"member": "n = 2", "note": "[Si(C₂H₄NO₂)(OH)₄]⁻ + C₂H₅NO₂ ⇌ [Si(C₂H₄NO₂)₂(OH)₃]⁻ + H₂O.", "ωB97M-V": -4.4, "PBE0-D3(BJ)": -3.4, "r²SCAN-D4": -4.2, "LC-ωPBE-D3(BJ)": -3.7, "CCSD(T)": -4.3}], "agreement": {"margin": 0.5, "all methods": {"on_each_member's_sign": {"agree": 2, "disagree": 0}, "on_each_pair's_order": {"agree": 1, "disagree": 0}}, "PBE0-D3(BJ) against ωB97M-V": {"on_each_member's_sign": {"agree": 2, "disagree": 0}, "on_each_pair's_order": {"agree": 1, "disagree": 0}, "mean_difference": 0.6, "mean_absolute_difference_as_percent_of_the_mean_size": 22.2, "mean_absolute_difference_in_changes_between_members_as_percent_of_their_mean_size": 23.5}, "r²SCAN-D4 against ωB97M-V": {"on_each_member's_sign": {"agree": 2, "disagree": 0}, "on_each_pair's_order": {"agree": 1, "disagree": 0}, "mean_difference": 0.15, "mean_absolute_difference_as_percent_of_the_mean_size": 5.6, "mean_absolute_difference_in_changes_between_members_as_percent_of_their_mean_size": 2.9}, "LC-ωPBE-D3(BJ) against ωB97M-V": {"on_each_member's_sign": {"agree": 2, "disagree": 0}, "on_each_pair's_order": {"agree": 1, "disagree": 0}, "mean_difference": 0.35, "mean_absolute_difference_as_percent_of_the_mean_size": 13.0, "mean_absolute_difference_in_changes_between_members_as_percent_of_their_mean_size": 20.6}, "CCSD(T) against ωB97M-V": {"on_each_member's_sign": {"agree": 2, "disagree": 0}, "on_each_pair's_order": {"agree": 1, "disagree": 0}, "mean_difference": -0.1, "mean_absolute_difference_as_percent_of_the_mean_size": 7.4, "mean_absolute_difference_in_changes_between_members_as_percent_of_their_mean_size": 11.8}}}, {"quantity": "the product's shortest bond from the centre to that ligand, in Å", "methods_and_checks": ["B3LYP-D4 in C-PCM water, with no outer waters. Each species' form was chosen by ωB97M-V, allowing for outer waters, and so needn't be its lowest without them, or in another method."], "members": [{"member": "n = 1", "note": "In [Si(C₂H₄NO₂)(OH)₄]⁻.", "B3LYP-D4": 2.066}, {"member": "n = 2", "note": "In [Si(C₂H₄NO₂)₂(OH)₃]⁻.", "B3LYP-D4": 1.977}]}]}